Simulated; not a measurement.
{"formula": "LiAsF6·3H2O", "space_group": "P6_3mc", "property": "Pockels effect", "method": {"name": "r²SCAN perturbation theory for χ⁽²⁾, the Raman tensors and the Born charges, and r²SCAN+rVV10 finite displacements for the vibrations at Γ, in a clamped cell at 0 K and at low optical frequency", "program": "The DFT code, with our own scripts for combining those by Veithen, Gonze and Ghosez's formula", "known_error": "In our tests on ten bulk crystals with gaps over 1.5 eV in r²SCAN, a main entry was typically 16% from the measured one and 0.6 to 1.3 times it, but three or four times off against films of AlN and GaN, and other entries were rougher."}, "notes": ["r is in Voigt's notation, with x along a and z along c. Symmetry gives the entries that aren't listed, and all change sign in the inverted crystal.", "Each largest value is over all polarisations of the light and directions of the field. The field's sense, which isn't given, is the one that makes r positive, and its parts' signs follow that.", "A field E changes the refractive index n by −n³rE/2.", "The groups that contain hydrogen are held in one orientation here. In a real crystal such groups often turn or are disordered, which can average their share of the effect away.", "The remaining notes are on the crystal's structure and ground state.", "The gap in r²SCAN+rVV10 is typically 20 to 30% too narrow, by our tests."], "values": {"largest_r_pm_per_V": 1.01, "largest_n3r_pm_per_V": 2.79, "largest_n3r_over_the_permittivity_along_the_field_pm_per_V": 0.43, "of_the_largest_r": {"light_polarised": "along c", "field": "along c", "electrons_part_pm_per_V": -0.53, "ions_part_pm_per_V": 1.54, "clamped_permittivity_along_the_field": 6.55, "vibrations_that_give_most": [{"frequency_cm-1": 82, "part_pm_per_V": 1.43, "kinetic_energy": "59% on O and 15% on F"}, {"frequency_cm-1": 368, "part_pm_per_V": 0.48, "kinetic_energy": "61% on F and 28% on As"}, {"frequency_cm-1": 655, "part_pm_per_V": -0.43, "kinetic_energy": "86% on F and 13% on As"}]}, "r_pm_per_V": {"r33": -1.01, "r13": 0.6, "r51": -0.16}, "electrons_parts_pm_per_V": {"r33": 0.53, "r13": 0.17, "r51": 0.18}, "ions_parts_pm_per_V": {"r33": -1.54, "r13": 0.43, "r51": -0.34}, "refractive_indices_for_light_polarised": {"across c": 1.427, "along c": 1.403}}, "structure": {"cell": {"a": 8.269, "c": 5.285}, "sites": [["Li", "2a", 0, 0, -0.0043], ["H", "12d", 0.0597, 0.3049, 0.2399], ["As", "2b", "1/3", "2/3", 0.8844], ["O", "6c", 0.1115, 0.8885, 0.2461], ["F", "6c", 0.2338, 0.7662, 0.6971], ["F", "6c", 0.4328, 0.5672, 0.076]], "relaxed_in": "r²SCAN+rVV10", "starting_structure": "a calculated one from the Materials Project"}, "ground_state": {"method": "r²SCAN+rVV10", "program": "dft", "energy_above_hull_meV_per_atom": 0, "magnetic_order": "none"}, "notes_on_the_results": {"notes": ["The electrons' response keeps r²SCAN's own gap, which is about 4.8 eV on its k-mesh, though a mesh can miss the band edges. The cell is clamped, as above its acoustic resonances, so the part that a piezoelectric strain adds is left out.", "An assumed error of 0.06 eV/Å² in the force constants could change the largest r by about 0.47 pm/V.", "The product n³r is largest for about the same light and field as r.", "The ratio of n³r to the clamped permittivity along the field is largest for about the same light and field as r."]}, "run_times": {"this_property": ["r²SCAN DFPT Raman tensors and χ⁽²⁾ with their ground state (34 atoms, 12 k-points, 36-point k-mesh for the density and further k-points of its own for the field's response): 2.1 min on 16 vCPUs (Intel Xeon).", "r²SCAN+rVV10 finite-difference Γ-point phonons with their ground state (34 atoms, 45 k-points): 1.9 min on 16 vCPUs (AMD EPYC).", "r²SCAN DFPT permittivity and Born charges with their ground state (34 atoms, 45 k-points, further k-points of its own for the field's response): 27 s on 16 vCPUs (AMD EPYC).", "Together these used 72 vCPU-minutes."]}}